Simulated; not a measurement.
{"formula": "CsPb(CO3)F", "space_group": "P-6m2", "property": "surface energy and band edges", "of": {"face": "(1 0 -1 0)", "terminations": ["PbF, with O at 0.27 Å beneath it as cut", "Cs, with 2 O at 0.92 Å beneath it as cut"]}, "method": {"name": "r²SCAN on a slab, with HSE06 for the band edges that are marked so", "program": "dft", "known_error": "In our tests on ten faces, ionisation energies were on average 0.4 eV off in HSE06 and 0.8 in r²SCAN, and up to 1.1 and 1.7 too low (MgO), and seven faces' affinities 0.3 and 0.4 eV off on average, and up to 0.9 and 1.2; the surface energy is untested."}, "notes": ["The cut breaks 7.4 Cs–F (3.13 Å), 7.4 Cs–O (3.10 Å) and 7.4 Pb–O (2.72 Å) bonds per nm², for the two new faces together.", "The slab's two sides differ, so its energy and stress are their means, and any pair of numbers is in the order of the terminations.", "The slab is bare and stoichiometric. A learned potential (PET-OMat) chose its cut and starting positions, from which r²SCAN relaxed it, with its middle held. A reconstruction may have been missed.", "The remaining notes are on the crystal's structure and ground state.", "The gap in r²SCAN is typically 20 to 30% too narrow, by our tests.", "With spin–orbit coupling a gap in r²SCAN is usually too narrow, so it needn't be nearer the real one than the gap without."], "structure": {"cell": {"a": 5.414, "c": 4.985}, "sites": [["Cs", "1a", 0, 0, 0], ["Pb", "1d", "1/3", "2/3", 0.5], ["C", "1f", "2/3", "1/3", 0.5], ["O", "3k", 0.8041, 0.1959, 0.5], ["F", "1c", "1/3", "2/3", 0]], "relaxed_in": "r²SCAN", "starting_structure": "a measured one from the Crystallography Open Database", "slab": {"atoms": 35, "thickness_A": 23.4, "surface_cell": {"a": 4.98, "b": 5.41, "gamma": 90.0}}}, "values": {"mean_surface_energy_J_per_m2": 0.29, "ionisation_energy_eV": [6.13, 3.62], "electron_affinity_eV": [2.16, -0.36], "ionisation_energy_hse06_eV": [6.57, 4.15], "electron_affinity_hse06_eV": [1.87, -0.55], "mean_tensile_surface_stress_averaged_over_directions_N_per_m": 0.9, "outer_atoms_move_out_from_slab_middle_A": [{"Pb": -0.2, "F": -0.42}, {"Cs": -0.09}]}, "ground_state": {"method": "r²SCAN", "program": "dft", "energy_above_hull_meV_per_atom": 0, "magnetic_order": "none"}, "notes_on_the_results": {"notes": ["The values leave out spin–orbit coupling, which takes the crystal's gap from 3.98 to 3.27 eV, and can move both band edges."]}, "run_times": {"this_property": ["The learned potential PET-OMat, first guess at the structure, which DFT may not use (7 atoms): 10 s on 4 vCPUs (AMD EPYC).", "The learned potential PET-OMat, screening and relaxations of candidate slabs, 3 runs (at most 128 atoms): from 2.0 min (1 face) to 7.2 min (12 faces) on 16 vCPUs (AMD EPYC), summing to 12 min.", "r²SCAN single point, 14 runs: from 8 s (7 atoms, 80 k-points) to 91 s (35 atoms, 20 k-points, cell with vacuum) on 4 vCPUs, summing to 8.0 min.", "r²SCAN single point, 7 runs (cell with vacuum): from 11 s (28 atoms, 16 k-points) to 36 s (84 atoms, 6 k-points) on 16 vCPUs (AMD EPYC), summing to 2.6 min.", "r²SCAN relaxation in a fixed cell (21 atoms, 9 k-points, cell with vacuum, 5 steps): 34 s on 4 vCPUs (Intel Xeon).", "r²SCAN relaxation in a fixed cell, 8 runs (cell with vacuum): from 9 s (21 atoms, 12 k-points, 5 steps) to 1.8 min (84 atoms, 6 k-points, 9 steps) on 16 vCPUs, summing to 4.7 min.", "r²SCAN single point with band energies, 4 runs (cell with vacuum): from 22 s (35 atoms, 16 k-points, bands at 12 k-points) to 72 s (84 atoms, 6 k-points, bands at 17 k-points) on 16 vCPUs (AMD EPYC), summing to 2.9 min.", "r²SCAN single point with band energies, 2 runs (7 atoms, bands at 1 k-point): 8 s (4×4×4 k-mesh) and 8 s (80 k-points) on 4 vCPUs (Intel Xeon).", "HSE06 single point with band energies (7 atoms, 4×4×4 k-mesh, bands at 2 k-points): 13 s on 16 vCPUs (AMD EPYC).", "HSE06 single point, 3 runs (9 k-points, cell with vacuum): from 16 s (21 atoms) to 36 s (28 atoms) on 16 vCPUs (AMD EPYC), summing to 70 s.", "Together these used 6.8 vCPU-hours.", "These runs were for 5 cuts of its faces together."]}}